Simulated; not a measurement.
{"formula": "Ca2AgIrO6", "space_group": "P1", "property": "band gap", "method": {"name": "HSE06, without phonons or spin–orbit coupling", "program": "dft", "known_error": "In our one test on a magnet of a 4d or 5d metal HSE06's gap was about 2 eV wider than the measured one, and in 44 magnetic insulators of 3d metals it missed by 0.7 eV on average."}, "notes": ["Whether the gap is direct is judged in the zone of the magnetic cell, which is twice as large as the crystal's primitive cell and folds its bands.", "Spin–orbit coupling, which is left out, may change this gap.", "The remaining notes are on the crystal's structure and ground state.", "The magnetic orders were compared without spin–orbit coupling, which is strong on Ir, and can change which is lowest.", "r²SCAN can choose the wrong magnetic order, or give one to a crystal that really has none."], "caution": "Some of these results are doubtful; see the notes after them.", "values": {"band_gap_eV": 1.39, "gap_type": "indirect", "least_direct_gap_eV": 1.49, "band_gap_with_spin_orbit_eV": null}, "structure": {"cell": {"a": 5.47, "b": 5.546, "c": 5.719, "alpha": 61.97, "beta": 61.86, "gamma": 89.99}, "sites": [["Ag", "1a", 0, 0, 0], ["Ca", "1a", 0.2364, 0.6761, 0.5318], ["Ca", "1a", 0.7299, 0.19, 0.5286], ["Ir", "1a", 0.5153, 0.5344, 0.9658], ["O", "1a", 0.2011, 0.336, 0.3859], ["O", "1a", 0.3114, 0.8035, 0.8195], ["O", "1a", 0.3832, 0.3206, 0.8428], ["O", "1a", 0.6303, 0.8058, 0.0465], ["O", "1a", 0.7727, 0.3271, 0.0497], ["O", "1a", 0.8384, 0.7751, 0.5364]], "relaxed_in": "r²SCAN", "starting_structure": "a calculated one from the Alexandria database"}, "ground_state": {"method": "r²SCAN", "program": "dft", "energy_above_hull_meV_per_atom": 57, "band_gap_eV": 0.36, "band_gap_with_spin_orbit_eV": 0.26, "magnetic_order": "antiferromagnetic", "kind_of_order_is_decided_in_this_method": false}, "notes_on_the_results": {"notes": ["HSE06 can hold up moments and open a false gap in a compound of a 4d or 5d metal that is really a metal, as many ruthenates and molybdates are.", "HSE06 with spin–orbit coupling isn't set up here for magnets. The change that the coupling makes in r²SCAN would leave a gap of 1.30 eV, but what it does to this partly filled shell there needn't hold in HSE06.", "The remaining notes are on the crystal's structure and ground state.", "The crystal's relaxation began in space group R3 with 10 atoms in the primitive cell, and didn't keep that symmetry.", "The magnetic order is undecided, since the states that were compared may fill their orbitals differently.", "Against the structure on which the magnetic orders were first compared, the lowest one's relaxation strains the crystal by up to 5.9% and shifts atoms by up to 0.12 Å."]}, "run_times": {"this_property": ["HSE06 single point with band energies (20 atoms, 32 k-points, bands at 6 k-points, spin-polarised): 95 s on 16 vCPUs (AMD EPYC)."]}}